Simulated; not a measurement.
{"series": "CH3C(C)CHC(CH)CH3*, on the clean faces of conductors", "what_changes": "the face", "about": "These values are gathered from the members' own records, and the series may have further members that aren't given here. A pair of members is compared in the methods that have both. The methods disagree on it if two put it in opposite orders, each by more than any stated margin, and it's otherwise too close to tell if one is within that margin. Signs are counted likewise. A percentage is null where the mean size is within the margin. Agreement between methods doesn't show that they're right.", "quantities": [{"quantity": "the energy of 7 CH4(g) → CH3C(C)CHC(CH)CH3* + 10 H2(g), in eV", "methods_and_checks": ["Plane-wave PAW DFT. rev-vdW-DF2 made the structures and vibrations, from starts that learned potentials proposed, and r²SCAN+rVV10, optB88-vdW and RPBE are single points on those structures. optB88-vdW is close kin to rev-vdW-DF2, so their agreement shows little, and RPBE has no dispersion, so it binds large fragments too weakly. A star marks what is adsorbed. Each fragment is alone in its cell on a clean face, where a film that grows is crowded and rough. Energies are electronic, with no zero-point energy unless they say so. Against 9 binding energies of H, O and small molecules on Ru, Rh and Ir, derived from measurements, the mean absolute error was 0.33 eV (29% of the mean size) in rev-vdW-DF2, 0.49 (43%) in r²SCAN+rVV10, 0.33 (29%) in optB88-vdW and 0.29 (25%) in RPBE. In rev-vdW-DF2, all of them were too strong. RPBE's error is mostly that of NH₃ and two alkanes, which it binds too weakly or not at all. In rev-vdW-DF2, 7 differences between them of over 0.2 eV (0.61 on average) were 25% off, and 100% had the right sign. So rev-vdW-DF2 missed our pass mark (0.2 eV and 25%, with differences under 50% off and 85% right in sign). Trends between faces are barely tested. No measured case had a halogen, a precursor or a large ligand, or was on Mo or a compound."], "members": [{"member": "Ru(0001)", "rev-vdW-DF2": 4.42, "r²SCAN+rVV10": 4.95, "optB88-vdW": 4.62, "RPBE": 7.07}, {"member": "Ru(10-15)", "rev-vdW-DF2": 4.3, "r²SCAN+rVV10": 4.77, "optB88-vdW": 4.66, "RPBE": 7.29}], "agreement": {"margin": 0.05, "all methods but RPBE": {"on_each_member's_sign": {"agree": 2, "disagree": 0}, "on_each_pair's_order": {"agree": 0, "disagree": 0, "too_close_to_tell": 1}}, "all methods": {"on_each_member's_sign": {"agree": 2, "disagree": 0}, "on_each_pair's_order": {"agree": 0, "disagree": 1}}, "r²SCAN+rVV10 against rev-vdW-DF2": {"on_each_member's_sign": {"agree": 2, "disagree": 0}, "on_each_pair's_order": {"agree": 1, "disagree": 0}, "mean_difference": 0.5, "mean_absolute_difference_as_percent_of_the_mean_size": 11.5, "mean_absolute_difference_in_changes_between_members_as_percent_of_their_mean_size": 50.0}, "optB88-vdW against rev-vdW-DF2": {"on_each_member's_sign": {"agree": 2, "disagree": 0}, "on_each_pair's_order": {"agree": 0, "disagree": 0, "too_close_to_tell": 1}, "mean_difference": 0.28, "mean_absolute_difference_as_percent_of_the_mean_size": 6.4, "mean_absolute_difference_in_changes_between_members_as_percent_of_their_mean_size": 133.3}, "RPBE against rev-vdW-DF2": {"on_each_member's_sign": {"agree": 2, "disagree": 0}, "on_each_pair's_order": {"agree": 0, "disagree": 1}, "mean_difference": 2.82, "mean_absolute_difference_as_percent_of_the_mean_size": 64.7, "mean_absolute_difference_in_changes_between_members_as_percent_of_their_mean_size": 283.3}}}]}